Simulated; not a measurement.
{"formula": "Zn2MoO4(SeO3)", "space_group": "P2_1", "property": "dielectric response", "method": {"name": "r²SCAN perturbation theory, at 0 K", "program": "dft", "known_error": "In our tests against measurements, in r²SCAN, electronic permittivities under 5, in transition metals' compounds, were typically 10% off (4 crystals), and static ones under 20 were 4% off (85, mostly measured at room temperature)."}, "notes": ["The indices and the reflectance, at normal incidence, hold well below the gap and above the vibrations, and the polarisability is by Clausius and Mossotti's relation. A single permittivity is a mean over directions, and the single index and the reflectance follow from the mean electronic permittivity. The principal indices are listed lowest first, and the birefringence is their spread.", "Tensors have x along a and y in the plane of a and b, and a Born tensor is that of the atom at its site's listed position, with a row for each direction of the field. An element's sites are numbered in the structure's order.", "The listed frequencies are harmonic, at Γ and transverse, with each degenerate set given once. Stability away from Γ wasn't calculated.", "The static permittivity is for a cell that keeps its shape, so it leaves out any part from a piezoelectric strain.", "The remaining notes are on the crystal's structure and ground state.", "In a wide-gap oxide of Ti, V, Nb, Ta, Mo or W, the gap in r²SCAN is typically 0 to 15% below the measured edge of absorption, by our tests."], "structure": {"cell": {"a": 5.146, "b": 8.321, "c": 7.228, "beta": 98.66}, "sites": [["Zn", "2a", 0.0345, 0, 0.2726], ["Zn", "2a", 0.4394, 0.1767, 0.9853], ["Mo", "2a", 0.4272, 0.665, 0.4836], ["Se", "2a", 0.0391, 0.8783, 0.8854], ["O", "2a", 0.1664, 0.3426, 0.9512], ["O", "2a", 0.2043, 0.6993, 0.8799], ["O", "2a", 0.2206, 0.514, 0.5517], ["O", "2a", 0.2522, 0.846, 0.4498], ["O", "2a", 0.2594, 0.9773, 0.0489], ["O", "2a", 0.2946, 0.1869, 0.338], ["O", "2a", 0.478, 0.109, 0.7327]], "relaxed_in": "r²SCAN", "starting_structure": "a measured one from the Crystallography Open Database"}, "values": {"static_permittivity": 8.68, "electronic_permittivity": 3.57, "ionic_permittivity": 5.11, "refractive_index": 1.89, "principal_refractive_indices": [1.871, 1.89, 1.904], "birefringence": 0.033, "reflectance_below_the_gap": 0.095, "electronic_polarisability_Å3_per_formula_unit": 16.8, "static_permittivity_tensor": [[8.3, 0, 0.04], [0, 8.73, 0], [0.04, 0, 9.0]], "electronic_permittivity_tensor": [[3.59, 0, 0.03], [0, 3.5, 0], [0.03, 0, 3.6]], "born_charges_e": [{"site": "Zn1", "mean": 2.6, "tensor": [[2.54, -0.03, -0.06], [-0.69, 2.57, 0.01], [0.09, 0.1, 2.71]]}, {"site": "Zn2", "mean": 2.44, "tensor": [[2.64, -0.06, -0.07], [0.33, 2.21, 0], [-0.25, 0.38, 2.47]]}, {"site": "Mo", "mean": 4.26, "tensor": [[4.02, 0.13, 0.02], [-0.29, 4.34, -0.2], [0.15, -0.08, 4.41]]}, {"site": "Se", "mean": 2.83, "tensor": [[3.14, 0.14, 0.1], [0.18, 2.83, 0.86], [-0.02, 0.67, 2.51]]}, {"site": "O1", "mean": -1.65, "tensor": [[-2.07, 0.62, 0.8], [0.34, -1.31, 0.19], [0.35, -0.04, -1.55]]}, {"site": "O2", "mean": -1.68, "tensor": [[-1.76, 0.61, -0.23], [0.54, -2.06, -0.02], [-0.09, -0.51, -1.22]]}, {"site": "O3", "mean": -1.7, "tensor": [[-2.15, -1.1, 0.84], [-1.13, -1.87, 0.49], [0.62, 0.43, -1.1]]}, {"site": "O4", "mean": -1.67, "tensor": [[-1.28, 1.0, -0.29], [1.13, -2.81, 0.59], [-0.31, 0.57, -0.92]]}, {"site": "O5", "mean": -1.69, "tensor": [[-1.58, -0.59, -0.59], [-0.81, -1.81, -0.8], [-0.02, -0.23, -1.68]]}, {"site": "O6", "mean": -1.99, "tensor": [[-2.33, 0.05, -1.57], [-0.02, -1.14, 0.07], [-1.57, 0.22, -2.51]]}, {"site": "O7", "mean": -1.74, "tensor": [[-1.18, -0.17, 1.04], [-0.25, -0.93, 0.39], [1.05, 0.39, -3.11]]}], "infrared_active_frequencies_cm-1": [64, 68, 74, 78, 86, 95, 99, 105, 110, 119, 121, 127, 131, 140, 146, 153, 160, 164, 168, 173, 179, 190, 201, 202, 212, 215, 249, 264, 275, 280, 286, 310, 311, 314, 321, 328, 331, 345, 353, 367, 372, 395, 404, 413, 428, 478, 494, 537, 545, 684, 696, 702, 736, 778, 795, 810, 821, 830, 869, 879, 920, 944, 947], "permittivity_that_each_adds": [0.08, 0.14, 0.01, 0.24, 0.0, 0.06, 0.0, 0.11, 0.04, 0.23, 0.3, 0.09, 0.36, 0.29, 0.06, 0.11, 0.15, 0.14, 0.0, 0.35, 0.16, 0.0, 0.0, 0.01, 0.13, 0.17, 0.15, 0.06, 0.0, 0.0, 0.03, 0.09, 0.01, 0.03, 0.0, 0.01, 0.0, 0.06, 0.05, 0.01, 0.0, 0.12, 0.05, 0.01, 0.03, 0.06, 0.0, 0.01, 0.18, 0.05, 0.27, 0.04, 0.03, 0.12, 0.01, 0.0, 0.18, 0.05, 0.13, 0.01, 0.0, 0.02, 0.0], "other_optical_frequencies_cm-1": [], "highest_polar_longitudinal_frequency_cm-1": 962}, "ground_state": {"method": "r²SCAN", "program": "dft", "energy_above_hull_meV_per_atom": 0, "magnetic_order": "none"}, "notes_on_the_results": {"notes": ["Of the 5.11 that the ions add to the mean permittivity, 0.36 comes from the vibration at 131 cm⁻¹ (kinetic energy 65% Zn and 29% O). The lowest vibration that adds 0.1 or more is at 68 cm⁻¹ (42% O, 31% Mo, 15% Se and 13% Zn), and adds 0.14. The polar vibrations' mean frequency, weighted by what each adds and taken over inverse squares, is 150 cm⁻¹. That leaves out those under 68 cm⁻¹, which together add only 0.08.", "The lowest optical vibration's kinetic energy is 35% O, 29% Mo, 20% Se and 16% Zn, and the highest one's 99% O."]}, "run_times": {"this_property": ["r²SCAN DFPT Γ-point phonons, permittivity and Born charges with their ground state (22 atoms, 36 k-points, further k-points of its own for the field's response): 1.8 min on 16 vCPUs (AMD EPYC)."]}}